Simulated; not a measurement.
{"formula": "GaO", "space_group": "P4_12_12", "property": "electronic permittivity and Born charges", "method": {"name": "HSE06 perturbation theory, with the ions held, on the structure from r²SCAN", "program": "dft", "known_error": "In our tests of HSE06 on 19 crystals without moments, the electronic permittivity was typically 2% from the measured one, and at worst 35% too low."}, "notes": ["Those differ slightly, which adds to the error of any difference between the runs, and can by itself fail a check.", "The indices and the reflectance, at normal incidence, hold well below the gap and above the vibrations, and the polarisability is by Clausius and Mossotti's relation. A single permittivity is a mean over directions, and the single index and the reflectance follow from the mean electronic permittivity. The principal indices are listed lowest first, and the birefringence is their spread.", "Tensors have x along a and y in the plane of a and b, and a Born tensor is that of the atom at its site's listed position, with a row for each direction of the field.", "The structure's stability wasn't tested in HSE06.", "The remaining notes are on the crystal's structure and ground state.", "The crystal lies 61 meV per atom above another structure of this formula, one from our own calculations in space group Pbca.", "The gap in r²SCAN is typically 20 to 30% too narrow, by our tests."], "caution": "Some of these results are doubtful; see the notes after them.", "values": {"electronic_permittivity": 3.57, "refractive_index": 1.89, "principal_refractive_indices": [1.851, 1.851, 1.965], "birefringence": 0.114, "reflectance_below_the_gap": 0.095, "electronic_polarisability_Å3_per_formula_unit": 3.53, "electronic_permittivity_tensor": [[3.43, 0, 0], [0, 3.43, 0], [0, 0, 3.86]], "born_charges_e": [{"site": "Ga", "mean": 2.23, "tensor": [[1.92, 0.3, 0.08], [0.26, 2.3, 0.17], [-0.14, 0.18, 2.48]]}, {"site": "O", "mean": -2.23, "tensor": [[-2.34, 1.07, 0.21], [0.94, -1.89, 0], [0.11, 0.03, -2.48]]}]}, "structure": {"cell": {"a": 5.351, "c": 8.961}, "sites": [["Ga", "8b", 0.0532, 0.1641, 0.1523], ["O", "8b", 0.0587, 0.7375, 0.4604]], "relaxed_in": "r²SCAN", "starting_structure": "a calculated one from the Alexandria database"}, "ground_state": {"method": "r²SCAN", "program": "dft", "energy_above_hull_meV_per_atom": 61, "magnetic_order": "none"}, "notes_on_the_results": {"notes": ["The field's k-mesh was a little too coarse. So HSE06's response is corrected by two thirds of the change that r²SCAN shows from that mesh to a converged one, since HSE06's electronic permittivity changed by about that share in our tests. Uncorrected, the mean electronic permittivity is 3.56."]}, "run_times": {"this_property": ["HSE06 single point (16 atoms, 18 k-points): 16 s on 16 vCPUs (Intel Xeon).", "HSE06 DFPT permittivity and Born charges with their ground state (16 atoms, 18 k-points): 4.0 min on 16 vCPUs (Intel Xeon).", "r²SCAN DFPT permittivity and Born charges with their ground state (16 atoms, 18 k-points): 88 s on 4 vCPUs (AMD EPYC).", "r²SCAN DFPT permittivity and Born charges with their ground state (16 atoms, 36 k-points, further k-points of its own for the field's response): 14 s on 16 vCPUs (AMD EPYC).", "Together these used 78 vCPU-minutes."]}}